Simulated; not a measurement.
{"material": "amorphous SiO₂/largely crystalline HfO₂ with an oxide layer of 50% Na and 50% Zr", "family": "dipole layers between amorphous silica and largely crystalline hafnia", "design": {"dopant": "Zr", "codopant": "Na", "share": 50}, "added_cations_1e14_per_cm2": {"Na": 3.63, "Zr": 3.63}, "method": "Learned potentials made this structure. NEP89 quenched the two films, and PET-MAD relaxed them, and then, with every mass set to 25 u, melted the middle of the stack at 5000 K, held it at 3200 K for 4.5 ps, cooled it to 1400 K in 9 ps and then to 100 K, and relaxed it. r²SCAN at 500 eV (PAW, Γ point, dipole correction) then relaxed it for up to 12 steps, towards 0.12 eV/Å. Atoms tagged 0 stayed where the potentials put them, and those tagged 2 moved as one body. The undoped stacks' and crystalline oxides' values were calculated beforehand in the DFT code, with the same PAW files. A threshold shift is the vacuum step of a blank, which is the same stack with a layer of HfO₂, less this stack's.", "check_against_measurements": "This method missed its check: for six elements, differences between mean shifts were 0.32 V off, where 0.25 was allowed and predicting no change gives 0.44. That supports a large change's direction, and not its size. The other quantities are unchecked. No measured shift was compared for Na. No measured shift was compared for Zr.", "limits": "There is no silicon channel, gate metal or fixed charge, and the layer was put at the interface by hand. The potentials have no explicit long-range electrostatics. PET-MAD's energies favour large dipoles more than r²SCAN's do, so it probably exaggerates differences between layers. The slab's free faces can set its gap. The melt's height is fixed by an assumed volume for each oxide, which the added thickness mostly repeats.", "note": "This is one small glass. Its step scatters from glass to glass by 0.6 to 1.2 V, depending on the layer, so only the mean of many is a prediction. A state's shares are as the DFT code divides it among the atoms, and another division would give other shares.", "zero_of_the_shifts": "The blank only adds HfO₂ to HfO₂, which should shift nothing, yet its vacuum step lies 0.26 ± 0.05 V from that of the stack with no layer, for an unknown cause. So the zero of these shifts is unsure by about that much, and those from the blank were mostly more negative than the measured ones.", "threshold_shift_of_all_cells_V": {"mean": -0.966, "standard_error": 0.083, "cells": 127, "mean_from_the_stack_with_no_layer": -0.701}, "r2SCAN": {"vacuum_step_hafnia_less_silica_eV": -0.184, "slab_gap_eV": 4.177, "highest_filled_state_shares": {"O": 0.95, "Si": 0.0, "Hf": 0.04, "Na": 0.0, "Zr": 0.0}, "lowest_empty_state_shares": {"O": 0.5, "Si": 0.08, "Hf": 0.09, "Na": 0.06, "Zr": 0.27}, "threshold_shift_V": -1.168, "largest_force_left_eV_per_angstrom": 0.107, "dopants": {"Na": {"effective_coordination_number": 4.5, "oxygen_bond_angstrom": 2.327, "share_of_its_oxygens_on_Si": 0.42, "share_of_its_oxygens_on_Hf": 0.53}, "Zr": {"effective_coordination_number": 4.56, "oxygen_bond_angstrom": 2.033, "share_of_its_oxygens_on_Si": 0.28, "share_of_its_oxygens_on_Hf": 0.61}}, "Si_O_Si_bridges": 44, "oxygens_on_one_Si": 8, "O_O_bonds": 0}, "structure_from_the_learned_potentials": {"cell_angstrom": [10.5, 10.5, 28.0], "elements": "O O O O Si O O Si O Si O Si O O O O O Si Si O O Si Si Si O Si O O O Si O O O Si Si O O O Si O Si O O Si O Si O O Si O O O O O Si O O O O O O Si O Si Si O O O Si O O Si O O Hf O O O O O Hf O Hf Hf O O O Hf Hf O Hf Hf O O Hf Hf O O O O O O O O O Hf O O Hf Hf O O O O O O O Hf O O O Hf Hf Hf O Hf Hf O O O Hf O O O Hf O O O Hf O Hf O Hf O Na Zr O Na O O Na O O Na Zr Zr O O O O Zr O", "tags": "111010101100111010101010011111110101000001110000000000011001110011110001112212122212112122222111111122121221212212112121112111222212211221112122111111111111111111", "positions_angstrom": [[3.097, 5.107, 11.227], [8.024, 8.308, 9.552], [9.726, 2.481, 11.854], [5.884, 2.443, 5.319], [0.685, 1.927, 11.484], [0.564, 1.267, 5.234], [7.158, 2.33, 11.96], [8.22, 1.629, 8.119], [8.996, 5.969, 8.954], [4.206, 5.116, 10.065], [4.979, 0.571, 7.084], [3.121, 4.092, 7.502], [2.992, 9.319, 14.238], [0.212, 8.853, 9.571], [1.67, 6.741, 12.448], [8.508, 2.124, 5.079], [9.11, 9.542, 11.583], [9.2, 8.319, 5.696], [1.516, 8.135, 8.865], [8.0, 7.351, 5.09], [5.64, 1.014, 9.637], [5.835, 0.018, 8.337], [9.399, 8.425, 10.461], [1.862, 1.843, 8.596], [3.276, 1.653, 5.45], [4.382, 7.839, 8.863], [8.407, 2.067, 9.65], [3.294, 5.002, 8.76], [0.386, 4.895, 10.844], [1.675, 5.901, 11.097], [8.32, 4.476, 10.93], [1.551, 6.727, 9.671], [7.012, 6.582, 7.367], [9.434, 5.552, 10.47], [3.934, 6.487, 5.989], [3.028, 8.684, 9.273], [9.583, 1.3, 7.316], [5.411, 6.386, 5.294], [4.66, 1.943, 6.269], [0.157, 7.94, 5.047], [6.974, 6.236, 5.766], [0.788, 0.388, 12.026], [3.246, 1.898, 9.477], [8.363, 2.862, 11.071], [1.915, 0.639, 7.505], [9.534, 1.0, 5.712], [1.792, 3.168, 7.634], [2.84, 7.321, 5.13], [8.152, 7.243, 8.327], [7.395, 0.229, 7.931], [2.162, 9.77, 5.244], [4.149, 7.168, 7.43], [7.429, 4.682, 5.448], [3.195, 5.057, 6.214], [1.643, 8.293, 5.627], [4.529, 1.82, 11.846], [4.855, 6.638, 9.901], [9.048, 9.944, 5.445], [7.467, 2.858, 7.361], [9.489, 6.996, 11.234], [5.114, 3.762, 10.152], [1.969, 2.822, 14.086], [4.41, 3.12, 7.358], [1.981, 0.748, 5.859], [4.634, 2.165, 10.294], [0.812, 1.867, 9.846], [5.526, 8.992, 8.75], [1.761, 2.69, 12.442], [7.337, 3.072, 5.753], [9.196, 7.953, 7.299], [1.437, 8.235, 7.224], [10.159, 9.969, 12.816], [4.999, 0.711, 16.966], [9.465, 0.744, 16.878], [2.067, 0.528, 22.525], [0.315, 6.927, 22.949], [0.264, 3.369, 19.319], [2.07, 9.775, 20.941], [5.532, 8.592, 17.279], [5.568, 9.782, 20.937], [9.066, 0.529, 22.523], [5.568, 7.255, 21.138], [8.983, 10.048, 18.762], [5.567, 0.532, 22.522], [3.907, 5.965, 19.177], [0.302, 8.609, 19.223], [5.567, 2.005, 21.132], [4.077, 4.965, 15.556], [7.318, 8.369, 21.421], [7.318, 4.486, 22.894], [5.567, 5.781, 22.526], [0.319, 3.114, 21.423], [3.818, 4.486, 22.898], [8.901, 6.082, 17.2], [0.114, 7.404, 17.432], [0.404, 2.041, 17.745], [9.172, 0.322, 13.75], [7.277, 8.607, 19.29], [4.91, 3.568, 17.062], [2.7, 5.642, 17.086], [0.317, 4.484, 22.894], [9.068, 7.25, 21.128], [0.277, 0.613, 19.124], [7.32, 6.929, 22.948], [7.27, 0.56, 18.689], [7.318, 3.119, 21.42], [2.067, 7.247, 21.135], [3.146, 1.78, 14.566], [3.816, 8.367, 21.425], [9.005, 4.615, 18.702], [7.318, 9.736, 22.896], [0.316, 9.734, 22.892], [7.279, 3.456, 19.15], [2.067, 1.997, 21.134], [3.813, 0.64, 19.228], [3.803, 8.622, 19.252], [3.815, 6.927, 22.953], [5.558, 4.7, 18.791], [9.068, 2.0, 21.134], [7.245, 5.922, 19.098], [3.839, 3.385, 19.349], [2.146, 4.774, 18.831], [3.817, 3.118, 21.423], [3.847, 7.305, 17.597], [0.412, 5.835, 18.691], [2.048, 9.864, 18.828], [2.067, 5.778, 22.527], [5.567, 4.533, 20.939], [3.817, 1.677, 22.949], [3.819, 9.736, 22.898], [3.673, 2.051, 17.803], [7.316, 1.679, 22.947], [9.065, 9.778, 20.938], [7.38, 2.374, 14.891], [5.553, 10.026, 18.781], [9.068, 4.527, 20.937], [0.317, 1.676, 22.952], [2.026, 3.252, 17.439], [1.911, 7.602, 14.225], [0.401, 8.82, 13.561], [9.067, 5.78, 22.521], [2.12, 0.733, 17.234], [0.318, 8.364, 21.42], [2.07, 4.526, 20.942], [6.96, 10.494, 11.754], [4.061, 0.103, 15.218], [9.43, 3.348, 17.091], [0.389, 4.729, 15.759], [0.639, 6.943, 15.573], [0.527, 2.502, 14.816], [6.969, 2.224, 17.209], [5.177, 4.125, 14.122], [2.403, 4.291, 14.573], [3.06, 0.126, 12.302], [7.261, 7.301, 17.683], [5.838, 2.414, 13.495], [5.5, 0.432, 13.987], [2.083, 8.403, 17.35], [5.562, 6.033, 17.087], [8.94, 8.61, 17.314], [9.171, 1.692, 15.152], [3.69, 6.882, 15.164]]}, "structure_after_r2SCAN": {"cell_angstrom": [10.5, 10.5, 28.0], "elements": "O O O O Si O O Si O Si O Si O O O O O Si Si O O Si Si Si O Si O O O Si O O O Si Si O O O Si O Si O O Si O Si O O Si O O O O O Si O O O O O O Si O Si Si O O O Si O O Si O O Hf O O O O O Hf O Hf Hf O O O Hf Hf O Hf Hf O O Hf Hf O O O O O O O O O Hf O O Hf Hf O O O O O O O Hf O O O Hf Hf Hf O Hf Hf O O O Hf O O O Hf O O O Hf O Hf O Hf O Na Zr O Na O O Na O O Na Zr Zr O O O O Zr O", "tags": "111010101100111010101010011111110101000001110000000000011001110011110001112212122212112122222111111122121221212212112121112111222212211221112122111111111111111111", "positions_angstrom": [[3.01, 5.167, 11.226], [7.962, 8.304, 9.516], [9.659, 2.557, 11.828], [5.884, 2.443, 5.319], [0.58, 1.907, 11.434], [0.564, 1.267, 5.234], [7.02, 2.376, 11.923], [8.22, 1.629, 8.119], [8.993, 5.975, 8.952], [4.157, 5.13, 10.098], [4.979, 0.571, 7.084], [3.121, 4.092, 7.502], [2.779, 9.484, 14.01], [0.167, 8.821, 9.588], [1.578, 7.006, 12.239], [8.508, 2.124, 5.079], [8.936, 9.545, 11.513], [9.2, 8.319, 5.696], [1.466, 8.118, 8.855], [8.0, 7.351, 5.09], [5.641, 1.056, 9.593], [5.835, 0.018, 8.337], [9.317, 8.422, 10.448], [1.862, 1.843, 8.596], [3.276, 1.653, 5.45], [4.345, 7.84, 8.872], [8.386, 2.086, 9.644], [3.294, 4.992, 8.763], [0.321, 4.94, 10.886], [1.602, 5.969, 11.032], [8.232, 4.497, 10.914], [1.476, 6.655, 9.534], [7.012, 6.582, 7.367], [9.362, 5.562, 10.488], [3.934, 6.487, 5.989], [2.974, 8.652, 9.301], [9.583, 1.3, 7.316], [5.411, 6.386, 5.294], [4.66, 1.943, 6.269], [0.157, 7.94, 5.047], [6.974, 6.236, 5.766], [0.574, 0.356, 11.92], [3.235, 1.879, 9.447], [8.257, 2.88, 11.066], [1.915, 0.639, 7.505], [9.534, 1.0, 5.712], [1.792, 3.168, 7.634], [2.84, 7.321, 5.13], [8.152, 7.243, 8.327], [7.395, 0.229, 7.931], [2.162, 9.77, 5.244], [4.149, 7.168, 7.43], [7.429, 4.682, 5.448], [3.195, 5.057, 6.214], [1.643, 8.293, 5.627], [4.413, 1.742, 11.776], [4.816, 6.648, 9.916], [9.048, 9.944, 5.445], [7.467, 2.858, 7.361], [9.369, 7.006, 11.244], [5.051, 3.768, 10.192], [1.939, 2.672, 14.013], [4.41, 3.12, 7.358], [1.981, 0.748, 5.859], [4.613, 2.159, 10.259], [0.774, 1.875, 9.804], [5.473, 9.007, 8.752], [1.756, 2.519, 12.36], [7.337, 3.072, 5.753], [9.196, 7.953, 7.299], [1.437, 8.235, 7.224], [9.899, 10.066, 12.758], [4.833, 0.92, 16.674], [9.046, 0.836, 16.546], [1.667, 0.558, 22.093], [-0.085, 6.957, 22.517], [-0.151, 3.403, 18.902], [1.671, 9.805, 20.509], [4.992, 8.853, 16.625], [5.168, 9.812, 20.506], [8.666, 0.56, 22.091], [5.168, 7.285, 20.706], [8.623, 10.096, 18.354], [5.167, 0.562, 22.09], [3.538, 6.022, 18.777], [-0.082, 8.634, 18.786], [5.167, 2.035, 20.7], [3.867, 5.063, 15.182], [6.918, 8.399, 20.989], [6.918, 4.517, 22.462], [5.167, 5.812, 22.094], [-0.081, 3.145, 20.991], [3.419, 4.516, 22.466], [8.511, 6.136, 16.792], [-0.281, 7.432, 17.011], [0.076, 2.074, 17.374], [8.846, 0.479, 13.537], [6.797, 8.627, 18.809], [4.577, 3.713, 16.651], [2.369, 5.7, 16.678], [-0.083, 4.515, 22.462], [8.668, 7.28, 20.696], [-0.103, 0.64, 18.747], [6.92, 6.959, 22.516], [6.922, 0.603, 18.419], [6.918, 3.149, 20.988], [1.667, 7.278, 20.703], [3.241, 1.813, 14.578], [3.416, 8.397, 20.993], [8.644, 4.655, 18.28], [6.918, 9.767, 22.464], [-0.084, 9.764, 22.46], [6.914, 3.514, 18.729], [1.668, 2.028, 20.702], [3.424, 0.702, 18.767], [3.446, 8.675, 18.81], [3.415, 6.958, 22.521], [5.195, 4.78, 18.402], [8.669, 2.031, 20.702], [6.902, 5.975, 18.679], [3.474, 3.413, 18.895], [1.809, 4.829, 18.423], [3.417, 3.148, 20.991], [3.444, 7.372, 17.172], [0.048, 5.862, 18.246], [1.667, 9.919, 18.409], [1.667, 5.808, 22.095], [5.167, 4.563, 20.508], [3.417, 1.708, 22.517], [3.419, 9.766, 22.466], [3.313, 2.116, 17.298], [6.916, 1.709, 22.515], [8.665, 9.808, 20.506], [7.077, 2.526, 14.722], [5.17, 10.129, 18.385], [8.668, 4.557, 20.505], [-0.083, 1.706, 22.52], [1.649, 3.334, 17.046], [1.652, 7.789, 14.072], [0.068, 8.96, 13.622], [8.667, 5.811, 22.089], [1.718, 0.802, 16.9], [-0.082, 8.394, 20.988], [1.67, 4.557, 20.51], [6.924, 10.488, 12.032], [4.23, -0.24, 15.069], [9.141, 3.433, 16.614], [0.348, 4.709, 15.448], [0.327, 6.876, 15.223], [0.466, 2.331, 14.683], [6.664, 2.241, 16.926], [4.995, 4.271, 13.755], [2.247, 4.228, 14.31], [2.895, 0.088, 12.078], [6.917, 7.337, 17.24], [5.552, 2.443, 13.406], [5.53, 0.296, 13.806], [1.695, 8.474, 16.878], [5.211, 6.185, 16.716], [8.557, 8.67, 16.877], [8.902, 1.917, 14.902], [3.44, 7.02, 14.88]]}, "run_times": ["melt and quench of 2 cells with the learned potential PET-MAD, 64 runs (162 atoms): 2,088 to 6,656 s each on 4 vCPUs (AMD EPYC, Intel Xeon).", "r²SCAN relaxation, 127 runs (162 atoms): 109 to 982 s each on 16 vCPUs (AMD EPYC, Intel Xeon).", "HSE06 single point, 4 runs (162 atoms): 477 to 1,001 s each on 16 vCPUs (AMD EPYC, Intel Xeon)."]}